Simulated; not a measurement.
{"formula": "UB4O8", "space_group": "C2/c", "property": "magnetic ground state among collinear orders", "method": {"name": "r²SCAN+U (U = 1 eV on uranium)", "program": "dft", "known_error": "On oxides and halides of Ce and uranium we have tested it on only two measured magnets, which are too few to give its error."}, "notes": ["The moments are spins alone, and a site's is that within a sphere whose radius is about 0.4 of its atom's shortest bond.", "The values with spin–orbit coupling rest on a further run, with no atom moved and the spins started along c. All the others leave it out.", "The moments on uranium are the spins alone, without the orbital moment, which opposes the spin and is usually as large or larger. The real moments on uranium, and their order, may be quite different, or they may vanish.", "In our tests on UO₂, CeO₂ and CeF₃, the gap in r²SCAN+U was about 1 to 3 eV too narrow (against the measured gaps in Chen and Kaltsoyannis, J. Phys. Chem. C 126, 11426, 2022; Lukens et al., Chemical Science, 2023; and Itoh et al., Journal of Luminescence, 2009)."], "caution": "Some of these results are doubtful; see the notes after them.", "values": {"magnetic_order": "ferromagnetic", "kind_of_order_is_decided_in_this_method": false, "net_moment_μB_per_formula_unit": 2.0, "magnetisation_T": 0.21, "site_moments_μB": {"U": 1.74}, "with_spin_orbit": {"sizes_of_spin_moments_μB": {"U": 1.65}, "net_spin_moment_μB_per_formula_unit": 1.91}, "without_it_on_the_same_k_points": {"sizes_of_spin_moments_μB": {"U": 1.74}, "net_spin_moment_μB_per_formula_unit": 2.0}, "list_of_orders": [{"order": "spins opposed in all of the U–U pairs at 3.88 Å and half at 7.30 Å", "energy_meV_per_magnetic_atom": -0.5}, {"order": "spins opposed in half of the U–U pairs at 3.88 Å and none at 7.30 Å", "energy_meV_per_magnetic_atom": -0.2}, {"order": "spins opposed in half of the U–U pairs at 3.88 Å and all at 7.30 Å", "energy_meV_per_magnetic_atom": -0.2}, {"order": "spins opposed in all of the U–U pairs at 3.88 Å and all at 7.30 Å", "energy_meV_per_magnetic_atom": -0.1}, {"order": "parallel spins", "energy_meV_per_magnetic_atom": 0}]}, "structure": {"cell": {"a": 15.898, "b": 4.222, "c": 7.264, "beta": 114.11}, "sites": [["U", "4e", 0, 0.1632, 0.25], ["B", "8f", 0.1402, 0.3129, 0.9959], ["B", "8f", 0.1951, 0.1963, 0.7047], ["O", "8f", 0.0519, 0.231, 0.9967], ["O", "8f", 0.132, 0.1953, 0.8015], ["O", "8f", 0.1547, 0.3493, 0.5109], ["O", "8f", 0.2164, 0.1455, 0.1691]], "relaxed_in": "r²SCAN+U (U = 1 eV on uranium)", "starting_structure": "a calculated one from the Materials Project"}, "ground_state": {"method": "r²SCAN+U", "program": "dft", "energy_above_hull_meV_per_atom": 0}, "notes_on_the_results": {"notes": ["By their coarse meshes of k-points, the list's energies can be several meV off.", "The lowest orders that were compared lie within 1 meV per magnetic atom of each other, so in this method the crystal would order only below about 10 K, if at all, unless other pairs of spins couple more strongly.", "The magnetic order is undecided, since the lowest states are too close to rank with confidence. One of them has opposed spins and no net moment, and the values are for another.", "No state is clearly lower than this one, of those found from ten collinear starts. The list's distances and energies, per U, are from rougher runs with fewer k-points, on the structure relaxed from parallel spins. With the full k-points, and relaxed only where that promised a gain, the best other state lies 0.5 meV per U lower. That is so slight that parallel spins are shown by convention. The gap depends on the order: in r²SCAN+U and on the same k-points, another state, with opposed spins and no net moment, has a gap that is 0.46 eV wider. The list leaves out further states, from 0.0 up.", "The electrons with a U may settle in several states, and this is the lowest that a search found in this cell. A run that starts from free atoms' orbitals, with high parallel spins, ends instead in another insulating state. That lies 15 meV per atom above the lowest state that a search of the orbitals finds, with both on a starting guess that a learned potential had relaxed and DFT hadn't."]}}